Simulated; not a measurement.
{"formula": "Cs4Mg3H10", "space_group": "Cmce", "property": "point defect", "of": {"defect": "interstitial Cs"}, "method": {"name": "r²SCAN supercell at one k-point, searched from several starting structures in PBEsol, corrected for its size, and set against HSE06's band edges", "program": "VASP 6.6.1, with our DFT code for the band edges and the permittivity, and pydefect 0.10.1 for the correction"}, "notes": ["Charges from +1 to −1 were calculated, in a supercell of 102 atoms whose images lie 11.9 Å apart. There, at one mean-value k-point, away from Γ, VASP relaxed six defect structures with PBEsol, and then, with r²SCAN, the best at each charge that the defect held. A relaxation stops, often at its first step in the second functional, once it is predicted to gain under 4 meV more in the first or 8 meV in the second, and that gain is counted. One that runs out of steps may have up to 50 meV left. The size correction (after Kumagai and Oba) uses a static permittivity of 7.1 to 9.8 by axis.", "Only its likeliest places were calculated, so a lower one may have been missed. Only the nearest neighbours are listed, so longer bonds may be left out. HSE06 often makes so wide a gap too narrow, by a few tenths of an eV or, in the widest, by over 2 eV, so levels may lie further from one edge or both than is given, and one just inside the true gap may be missed. The edges' error also passes into the formation energies of charged states, and of those with a shallow or localised carrier.", "The remaining notes are on the crystal's structure and ground state.", "The measured crystal that matches it was made under high pressure, and may be only metastable at normal pressure.", "The gap in r²SCAN is typically 20 to 30% too narrow, by our tests."], "caution": "Some of these results are doubtful; see the notes after them.", "structure": {"cell": {"a": 6.236, "b": 14.729, "c": 13.708}, "sites": [["Cs", "8f", 0, 0.0464, 0.3609], ["Cs", "8f", 0, 0.2459, 0.1056], ["Mg", "4a", 0, 0, 0], ["Mg", "8f", 0, 0.1168, 0.8441], ["H", "8e", 0.25, 0.3918, 0.25], ["H", "8f", 0, 0.0235, 0.1416], ["H", "8f", 0, 0.2553, 0.3535], ["H", "16g", 0.2056, 0.0945, 0.9603]], "relaxed_in": "r²SCAN", "starting_structure": "a measured one, of the deuterated compound, from the Crystallography Open Database"}, "values": {"host_band_gap_eV": 4.27, "stable_charges": [1, 0], "further_charges_may_be_stable": true, "transition_levels": [{"charges": "+1/0", "above_valence_band_eV": null, "below_conduction_band_eV": null}], "formation_energy_with_fermi_level_at_valence_band_top_eV": {"+1": -0.99, "0": null}, "formation_energy_with_fermi_level_in_mid_gap_eV": 1.15, "growth_for_these_energies": {"chemical_potentials_from_elements_at_0_K_eV": {"Cs": 0.0}, "in_equilibrium_with": ["elemental Cs", "elemental Mg"]}, "unpaired_electrons": {"+1": 0, "0": 1}}, "ground_state": {"method": "r²SCAN", "program": "our DFT code", "energy_above_hull_meV_per_atom": 0, "magnetic_order": "none"}, "notes_on_the_results": {"notes": ["Aligned by the mean electrostatic potential, HSE06's valence-band top lies 0.42 eV below r²SCAN's, and its conduction-band bottom 0.11 eV above r²SCAN's, whose gap is 3.75 eV with the supercell's settings. Unless it is said below, a deep level stays put while those edges move, so its depth changes by that edge's shift.", "It isn't known whether the defect can turn negative.", "At a charge of +1, it has 5 H at 2.70 to 3.05 Å, and 2 Cs atoms have moved 0.7 to 0.8 Å away from it. At a charge of 0 the defect has the localised electron. 35% of its orbital is on one Cs, with 36% in all on four more Cs nearby. The first Cs's 5 bonds to H, of 2.70 to 3.05 Å, lengthen by between 0.02 and 0.06 Å.", "By these energies the crystal can't form from H₂ at 1000 K and 1 bar (−0.71 eV for H), so the growth that needs the least of that gas is taken, whether or not it is the best.", "The following capture's numbers are only for information, and aren't settled, since the energy of one of its two charges isn't. At a charge of 0 the defect can capture a hole from the valence-band top, which frees 3.34 eV. The atoms then move, by 2.8 amu^½ Å in mass-weighted distance, and give 0.43 eV to phonons, so the emission peaks at 2.91 eV. Of that relaxation, 0.27 eV is the correction for the cell's size, mostly for the ions' polarisation beyond it. The motion and its forces are only those within the cell. By the forces that set off that motion, the phonons' mean energy is 83 meV, and so the Huang–Rhys factor is 5.1. That makes the band 0.44 eV wide at half its height in the cold, and 0.46 eV at 300 K. The two states' parabolas cross 5.0 eV up, which is the classical barrier to capture without light. Any error in HSE06's gap passes into these energies.", "At a charge of 0 the electron is loosely trapped. In our tests such ones came out up to 1.1 eV deeper than in HSE06, so that charge's energy and levels aren't settled.", "These numbers aren't settled, and are only for information. With the Fermi level at the valence-band top, the formation energy came out at 2.35 eV at a charge of 0. A localised carrier's energy is from an orbital of the distorted cell without it, and moves with its band edge from r²SCAN to HSE06. Counted from the valence-band top, the runs put the level (+1/0) at 3.34 eV.", "With the Fermi level less than 0.99 eV above the valence-band top its energy is below zero, so it would form until it had pushed the Fermi level back."], "on_the_method": {"known_error": "This sort of defect wasn't checked systematically, but donors' levels deeper than 0.1 eV were 0.4 eV from measured ones on average, and anion vacancies' 0.6 eV; formation energies were 0.5 eV off for Schottky and Frenkel pairs, nearly all in halides, and a like calculation of neutral oxygen vacancies was 0.8 eV off."}}, "run_times": {"this_property": ["Our DFT code, r²SCAN single point (34 atoms, 16 k-points): 19 s on 4 vCPUs (Intel Xeon).", "Our DFT code, HSE06 single point with band energies (34 atoms, 12 k-points, bands at 2 k-points): 2.5 min on 16 vCPUs (AMD EPYC).", "Our DFT code, r²SCAN single point with band energies (34 atoms, 40 k-points, bands at 4 k-points): 7 s on 16 vCPUs (AMD EPYC).", "Our DFT code, r²SCAN DFPT Γ-point phonons, permittivity and Born charges with their ground state (34 atoms, 16 k-points, further k-points of its own for the field's response): 74 s on 16 vCPUs (AMD EPYC).", "pydefect, finite-size charge corrections, 13 runs: 2 to 4 s each on 4 vCPUs, summing to 33 s.", "Its runs, timed or not, include those on the perfect crystal, and any on an element, but not those behind its hull of competing phases."]}}